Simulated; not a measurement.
{"formula": "Cu3Al", "space_group": "Pmmm", "property": "relaxed structure and formation energy", "method": {"name": "r²SCAN", "program": "dft", "known_error": "On alloys and other crystals with few anions or none in our tests, it missed measured formation enthalpies by 0.05 eV per atom and volumes by 1.5% on average. Its competing phases and elements may have used any of our builds. Put on one zero, their energies agreed within 0.13 meV per atom in nine of ten, but about one magnetic run in fifty ended in another state."}, "notes": ["DFT took every step of the relaxation. No distortion of lower symmetry was looked for, except any that an order of spins or orbitals brings, so the crystal may be unstable against one.", "The hull is built from a list of measured and predicted phases of these elements, in the same method. Most of those were relaxed by a learned potential and then loosely by DFT, which in a few left the potential's cell as it was.", "In our tests the cohesive energies of 22 transition metals missed by 0.4 eV per atom on average, and a compound carries its elements' errors in proportion.", "The states at the Fermi level are averaged over about 0.1 eV.", "A label such as Cu1 counts that element's sites, in the structure's order.", "The formation energy is relative to fcc Cu and fcc Al."], "values": {"formation_energy_eV_per_atom": -0.147, "energy_above_hull_meV_per_atom": 52, "cohesive_energy_eV_per_atom": 3.97, "band_gap_eV": 0.0, "states_at_fermi_level_per_eV_per_atom": 0.27, "unenhanced_sommerfeld_coefficient_mJ_per_K2_per_mol_of_atoms": 0.64, "density_g_per_cm3": 7.44, "volume_Å3_per_atom": 12.14, "magnetic_order": "none", "dimensions_of_bonding": 3, "is_polar": false, "nearest_neighbours_Å": {"Cu–Cu": 2.52, "Cu–Al": 2.54}, "neighbours": {"Cu1": "10 Cu (8 at 2.52 and 2 at 2.76 Å) and 2 Al at 2.67 Å [cuboctahedron]", "Cu2": "8 Cu at 2.52 to 2.76 Å and 4 Al at 2.54 Å [cuboctahedron]", "Al": "10 Cu (8 at 2.54 and 2 at 2.67 Å) and 2 Al at 2.76 Å [cuboctahedron]"}, "lowest_mixture_of_other_formulas": [{"formula": "Cu10Al3", "space_group": "P6_3/m", "share_of_atoms": 0.75, "formation_energy_eV_per_atom": -0.188, "structure_is_by_analogy": true}, {"formula": "Cu9Al4", "space_group": "P-43m", "share_of_atoms": 0.25, "formation_energy_eV_per_atom": -0.23, "structure_is_from": "the Materials Project"}], "energy_above_that_mixture_meV_per_atom": 51}, "measured": ["Measured on Cu3Al (phase not stated): formation enthalpy -16.8 kcal/mol (298 K).", "Measured on Cu3Al (phase not stated): formation enthalpy -16.8 kcal/mol, or -0.182 eV/atom (298 K)."], "structure": {"cell": {"a": 2.763, "b": 3.294, "c": 5.334}, "sites": [["Cu", "1a", 0, 0, 0], ["Cu", "2t", 0.5, 0.5, 0.2447], ["Al", "1c", 0, 0, 0.5]], "relaxed_in": "r²SCAN", "before_relaxation": {"source": "a calculated one from the Alexandria database", "space_group": "Pmmm", "cell": {"a": 2.632, "b": 3.688, "c": 5.196}, "sites": [["Cu", "1a", 0, 0, 0], ["Cu", "2t", 0.5, 0.5, 0.2482], ["Al", "1c", 0, 0, 0.5]]}}, "notes_on_the_results": {"notes": ["The crystal lies 52 meV per atom above another structure of this formula, one from the Materials Project in space group Pmmn. That structure has a formation energy of −0.199 eV per atom and 12.0 Å³ per atom, and is listed with 8 atoms in its primitive cell. On its own mesh of k-points, that structure's gap is zero in r²SCAN. The Materials Project or the COD lists a sample in that space group.", "No lower state came from starting with parallel spins."]}, "run_times": {"relaxation_and_ground_state": ["The learned potential PET-MAD, first guess at the structure, which DFT may not use (4 atoms): 11 s on 4 vCPUs (AMD EPYC).", "r²SCAN single point, 8 runs (4 atoms): from 5 s (648 k-points, light settings) to 10 s (648 k-points, spin-polarised, light settings) on 4 vCPUs (AMD EPYC), summing to 56 s.", "r²SCAN relaxation, 4 runs (4 atoms): from 8 s (288 k-points, 2 steps) to 24 s (792 k-points, 10 steps) on 4 vCPUs (AMD EPYC), summing to 57 s.", "r²SCAN relaxation, 2 runs (4 atoms): 19 s (4,320 k-points, 9 steps) and 21 s (4,212 k-points, 10 steps) on 16 vCPUs (AMD EPYC).", "r²SCAN single point with band energies (4 atoms, 900 k-points, bands at 695 k-points): 11 s on 4 vCPUs (AMD EPYC).", "Together these used 20 vCPU-minutes."]}}